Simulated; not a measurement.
{"formula": "Cs2KCuCl6", "space_group": "Fm-3m", "property": "refractive index and optical absorption", "method": {"name": "r²SCAN+rVV10 by independent particles, moved to HSE06's gap, without excitons, local fields, phonons or spin–orbit coupling", "program": "dft", "known_error": "We have no test on magnets, and in our tests on 54 other crystals with direct gaps over 1.2 eV, it missed the refractive index measured below the gap by 3% on average."}, "notes": ["In a magnet one shift for all transitions is crude, and those within an ion's own shell, which colour many such crystals, are missing. Its magnetic order, with its orbitals, has less symmetry than the given structure, and so adds to any difference between polarisations. Domains, or warmth, would average that part out.", "The onsets share the error of HSE06's gap. In our tests on 44 magnetic insulators of 3d metals, HSE06 missed the measured gap, mostly an edge of absorption, by 0.7 eV on average, and was usually too wide.", "The remaining notes are on the crystal's structure and ground state.", "Without a U, the gap in r²SCAN+rVV10 of a compound with moments on an open d shell can be several times too narrow.", "r²SCAN+rVV10 can choose the wrong magnetic order, or give one to a crystal that really has none."], "caution": "Some of these results are doubtful; see the notes after them.", "values": {"refractive_index_at_long_wavelengths": 1.9, "electronic_permittivity": 3.62, "refractive_index_at_589_nm": 2.72, "abbe_number": null, "onset_of_direct_absorption_at_1_per_μm_eV": 1.98, "onset_above_band_gap_eV": 0.09, "onset_of_direct_absorption_at_10_per_μm_eV": 2.07, "direct_absorption_at_589_nm_per_μm": 17, "efficiency_of_an_ideal_solar_cell_0.5_μm_thick_by_direct_absorption_percent": 20.2}, "structure": {"cell": {"a": 10.535}, "sites": [["Cs", "8c", 0.25, 0.25, 0.25], ["K", "4a", 0, 0, 0], ["Cu", "4b", 0.5, 0.5, 0.5], ["Cl", "24e", 0.2779, 0, 0]], "relaxed_in": "r²SCAN+rVV10", "starting_structure": "a calculated one from the Alexandria database"}, "ground_state": {"method": "r²SCAN+rVV10", "program": "dft", "energy_above_hull_meV_per_atom": 21, "magnetic_order": "antiferromagnetic"}, "notes_on_the_results": {"notes": ["Every transition is moved up by 0.95 eV, which makes the least direct gap 1.93 eV, as in HSE06. The band gap in HSE06 is 1.89 eV, and without phonons nothing is absorbed between the two.", "The transition across r²SCAN+rVV10's least direct gap is forbidden or nearly so: its Kane energy 2|p|²/m is under 0.01 eV. The first transition at that point whose mean Kane energy is 1 eV or more lies 2.19 eV higher.", "The polarisations' onsets lie close together: their spread, from where one reaches 1 per μm to where all do, is 0.04 eV.", "Up to 9 eV, the mean ε₂, smoothed by 0.1 eV, has peaks of 4.3 at 2.4 eV and 7.2 at 4.2 eV.", "Light of 589 nm lies above the direct gap, so the index there is the real part of a complex one, which we haven't tested and which can change fast with the wavelength. The mean index doesn't rise from 656 nm to 486, where it is 2.29 and 0.75, so it has no Abbe number.", "Sunlight (AM1.5G) offers 17.2 mA/cm² above the band gap of 1.89 eV, of which a film 500 nm thick on a mirror, with no reflection at its front, absorbs 13.8. With only the radiative loss of a perfect absorber with that gap, a film's efficiency would be 20.2%.", "The order of its spins splits polarisations that the given structure makes alike, so the spread of the onsets is unsure, and the birefringence may owe something to that order."]}, "run_times": {"this_property": ["HSE06 single point with band energies (20 atoms, 16 k-points, bands at 4 k-points, spin-polarised): 46 s on 16 vCPUs (Intel Xeon).", "r²SCAN+rVV10 single point with independent-particle optics (20 atoms, 64 k-points, 191 bands, k·p interpolation between the k-points, spin-polarised): 57 s on 16 vCPUs (Intel Xeon).", "r²SCAN+rVV10 single point with independent-particle optics (20 atoms, 64 k-points, 1 k-point for the optics, 32 empty bands, spin-polarised): 53 s on 16 vCPUs (Intel Xeon).", "Together these used 42 vCPU-minutes."]}}